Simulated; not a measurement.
{"formula": "Am2(CN2)3", "space_group": "C2/m", "property": "plasma frequency and Fermi velocity", "method": {"name": "r²SCAN", "program": "The DFT code and BoltzTraP2 26.3.1", "known_error": "In our tests on 28 metals, its plasma frequencies missed the measured ones by 13% in the median and were mostly too high, most of all in the magnets Fe and FeSn, at 1.7 and 2.6 times the measured."}, "notes": ["BoltzTraP2 interpolated the bands from 1016 irreducible k-points. The sums over the Fermi surface are at 300 K, without spin–orbit coupling. The plasma frequency is Drude's, unscreened. All electrons are taken to have one mean free path λ, which isn't calculated. Correlations that make electrons heavier are left out.", "In reality an actinide's 5f bands are much changed by spin–orbit coupling and by correlation, which are left out, so these figures are only a rough guide wherever those bands reach the Fermi level.", "These are the figures of the magnetic order that is given, and can change much with that order.", "The remaining notes are on the crystal's structure and ground state.", "Nearly all the compounds of Am from which the hull is built are copies of like elements' compounds, so a missing competing phase is likelier than usual.", "A partly filled 5f shell has several states in r²SCAN, and a calculation can end in one that is up to 0.1 eV per atom above the lowest, with another gap and another ranking of the magnetic orders. In our tests, r²SCAN's volumes for metals with moments on americium ran from 4 to 15% too large. In our tests against measurement, r²SCAN bound trivalent americium too weakly, by about 0.8 eV for each Am atom, and tetravalent by 0.4. So it can make americium divalent where it really isn't.", "The ground state's moments on americium are the spins alone, without the orbital moments that spin–orbit coupling brings. In trivalent americium, the usual kind, the orbital moment cancels the spin, so americium may really have no moment.", "DFT can miss strong correlation in the 5f bands of americium, so the real states at the Fermi level may be quite different.", "Without a U, r²SCAN can turn an insulating salt or complex with moments into a metal.", "r²SCAN can give a metal moments that are too large, or that the real one lacks, and can choose the wrong order."], "caution": "Some of these results are doubtful; see the notes after them.", "structure": {"cell": {"a": 14.646, "b": 3.943, "c": 5.294, "beta": 95.89}, "sites": [["Am", "4i", 0.1353, 0, 0.5649], ["C", "2a", 0, 0, 0], ["C", "4i", 0.3299, 0, 0.9167], ["N", "4i", 0.0096, 0, 0.2324], ["N", "4i", 0.3125, 0, 0.6822], ["N", "4i", 0.3441, 0, 0.1461]], "relaxed_in": "r²SCAN", "starting_structure": "a guess, made by putting other elements into another crystal's structure, with its cell estimated from like compounds, by learned potentials and a fit to DFT's volumes"}, "values": {"plasma_frequency_eV": 0.4, "rms_fermi_velocity_1e5_m_per_s": 0.95, "resistivity_times_mean_free_path_1e-16_ohm_m2": 316, "lowest_plasma_frequency_eV": 0.17, "highest_plasma_frequency_eV": 0.6, "resistivity_times_mean_free_path_along_best_axis_1e-16_ohm_m2": 151, "resistivity_times_mean_free_path_along_worst_axis_1e-16_ohm_m2": null, "spin_polarisation_of_current_percent": 100}, "ground_state": {"method": "r²SCAN", "program": "dft", "energy_above_hull_meV_per_atom": 0, "magnetic_order": "ferromagnetic", "kind_of_order_is_decided_in_this_method": false}, "notes_on_the_results": {"notes": ["The plasma frequency is 0.60 eV at 4° from c, 0.30 along b and 0.17 at 4° from the normal to the bc plane, with a root mean square of 0.40.", "The resistivity times λ is 151 × 10⁻¹⁶ Ω m² at 4° from c, 476 along b and 1300 at 4° from the normal to the bc plane, with a harmonic mean of 316. A product of over 999 isn't given as a value, since it is only rough, and the k-mesh's noise can make it far too low.", "The mean plasma frequency is 0.40 eV for the majority spin and 0.00 eV for the minority spin, which add in squares. In these sums the two spins have 0.09 and 0.00 states per eV and atom. With one relaxation time, the current's spin polarisation is 100%, in favour of the majority spin.", "A plasma frequency under 0.2 eV may be mostly the k-mesh's noise.", "In this method it has few carriers, whose number rests on a slight overlap of the bands, so these figures are only rough.", "The remaining notes are on the crystal's structure and ground state.", "The magnetic order is undecided, since the lowest states are too close to rank with confidence.", "Spin–orbit coupling takes the ground state's density of states at the Fermi level from 0.11 to 0.35 per eV per atom."]}, "run_times": {"this_property": ["r²SCAN single point with band energies, 6 runs (11 atoms, 640 k-points, spin-polarised): from 61 s (bands at 164 k-points) to 1.9 min (bands at 508 k-points) on 16 vCPUs (Intel Xeon), summing to 8.6 min.", "BoltzTraP2, band interpolation and Boltzmann transport, 3 runs (11 atoms, 5 bands): from 3 s (164 irreducible k-points) to 5 s (1,016 irreducible k-points) on 4 vCPUs, summing to 11 s.", "Together these used 2.3 vCPU-hours."]}}